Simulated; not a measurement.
{"formula": "HgP2", "space_group": "P6_3/mmc", "property": "vacancy", "of": {"defect": "P vacancy", "charge": 0}, "method": {"name": "r²SCAN+rVV10 supercell, relaxed in a fixed cell", "program": "dft", "known_error": "In 25 pure metals the vacancy's energy was 0.3 eV from the measured one on average and up to 1.1 eV off, and five vacancies other than O's in compounds with a gap were 0.2 to 1.1 eV too low; no alloy or metallic compound was checked, and of magnetic compounds only two oxides, whose O vacancies were 0.3 and 0.9 eV too high."}, "notes": ["Only the neutral defect was calculated, though in a crystal with a gap a charged one may cost less.", "The values leave out spin–orbit coupling."], "caution": "The crystal's structure or ground state is in some doubt; see the notes after the results.", "values": {"formation_energy_with_its_atom_put_in_its_element_eV": null, "element_as": null, "change_of_net_moment_muB": null}, "structure": {"cell": {"a": 3.264, "c": 14.633}, "sites": [["Hg", "2b", 0, 0, 0.25], ["P", "4f", "1/3", "2/3", 0.042]], "relaxed_in": "r²SCAN+rVV10", "starting_structure": "a calculated one from the Alexandria database"}, "ground_state": {"method": "r²SCAN+rVV10", "program": "dft", "energy_above_hull_meV_per_atom": 38, "magnetic_order": "none"}, "notes_on_the_results": {"notes": ["Its energy isn't settled. Of the 50 atoms over 5.1 Å away, it moves 3 by more than the 0.5 Å that is allowed. The largest such move is Hg's 0.58 Å, so the supercell may be too small for it, or the crystal unstable. In a supercell of 72 atoms that repeats every 11.3 Å, the calculation gave 2.22 eV for the vacancy, against black P (space group Cmce; measured enthalpies usually start from red P or else from white P, which lies higher). A lone vacancy's energy in this crystal may be very different, so nothing here counts as a value. A learned potential (PET-OMat) gave DFT its first guess.", "The remaining notes are on the crystal's structure and ground state.", "Another structure of this formula, one built by analogy with a form of CdP₂, in space group Pna2_1, lies 34 meV per atom below the crystal.", "In r²SCAN+rVV10, a gap as narrow as this crystal's is often half the real one, or less."]}, "run_times": {"this_property": ["The learned potential PET-OMat, relaxations of a supercell with a vacancy (71 atoms, 1 defect position): 49 s on 16 vCPUs (AMD EPYC).", "r²SCAN+rVV10 relaxation in a fixed cell, 3 runs (2×2×2 k-mesh): from 36 s (72 atoms, 5 steps) to 43 s (71 atoms, 7 steps) on 16 vCPUs (Intel Xeon), summing to 2.0 min.", "r²SCAN+rVV10 single point, 6 runs (71 atoms): from 20 s (2×2×2 k-mesh) to 78 s (2×2×2 k-mesh, spin-polarised) on 16 vCPUs (Intel Xeon), summing to 5.3 min.", "r²SCAN+rVV10 single point, 2 runs (6 atoms): 4 s (96 k-points) and 6 s (576 k-points) on 4 vCPUs (Intel Xeon).", "Together these used 2.2 vCPU-hours.", "Its runs, timed or not, include those on the perfect crystal, but not any shared ones behind its element's energy."]}}